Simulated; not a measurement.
{"formula": "Li7Nb8O24", "space_group": "P1", "property": "electric field gradients and quadrupole couplings", "method": {"name": "r²SCAN", "program": "dft", "known_error": "In our tests on 74 crystals, none a known magnet or with a U, 83 quadrupole couplings lay typically 10% from the measured ones, but small ones can be far off, and in four salts with nearly degenerate d orbitals Fe's Mössbauer splittings were mostly 1.6 to 3 times too large."}, "notes": ["The gradients are for atoms at rest. Vzz is the tensor's principal value of largest size. A coupling is the size of eQVzz/h, for the isotope's tabulated quadrupole moment Q (Stone, IAEA, INDC(NDS)-0833, 2021). A site's number counts its element's sites in the structure's order.", "The gradients are those of the magnetic state, whose order, uneven filling of the orbitals or slight distortion can give a site a gradient or an asymmetry that the structure's symmetry forbids. Where it makes a site's atoms differ, the largest is given. An NQR line leaves out the hyperfine field of that order, which would split it.", "The remaining notes are on the crystal's structure and ground state.", "Where the moments lie on non-metals, the gap in r²SCAN can be far narrower than a hybrid functional's.", "r²SCAN can choose the wrong magnetic order, or give one to a crystal that really has none."], "caution": "Some of these results are doubtful; see the notes after them.", "values": {"sites": {"Li1": {"Vzz_1e21_V_per_m2": 0.072, "asymmetry": 0.55, "isotope": "7Li", "quadrupole_coupling_size_MHz": 0.07, "highest_NQR_line_MHz": 0.037}, "Li2": {"Vzz_1e21_V_per_m2": 0.04, "asymmetry": 0.65, "isotope": "7Li", "quadrupole_coupling_size_MHz": 0.039, "highest_NQR_line_MHz": 0.021}, "Li3": {"Vzz_1e21_V_per_m2": -0.082, "asymmetry": 0.7, "isotope": "7Li", "quadrupole_coupling_size_MHz": 0.079, "highest_NQR_line_MHz": 0.043}, "Li4": {"Vzz_1e21_V_per_m2": 0.059, "asymmetry": 0.47, "isotope": "7Li", "quadrupole_coupling_size_MHz": 0.057, "highest_NQR_line_MHz": 0.03}, "Li5": {"Vzz_1e21_V_per_m2": 0.085, "asymmetry": 0.36, "isotope": "7Li", "quadrupole_coupling_size_MHz": 0.082, "highest_NQR_line_MHz": 0.042}, "Li6": {"Vzz_1e21_V_per_m2": 0.069, "asymmetry": 0.39, "isotope": "7Li", "quadrupole_coupling_size_MHz": 0.067, "highest_NQR_line_MHz": 0.034}, "Li7": {"Vzz_1e21_V_per_m2": 0.105, "asymmetry": 0.1, "isotope": "7Li", "quadrupole_coupling_size_MHz": 0.101, "highest_NQR_line_MHz": 0.051}, "Nb1": {"Vzz_1e21_V_per_m2": -5.02, "asymmetry": 0.61, "Vzz_axis": "at 29° to its shortest bond (to O)", "isotope": "93Nb", "quadrupole_coupling_size_MHz": 38.9, "highest_NQR_line_MHz": 6.28}, "Nb2": {"Vzz_1e21_V_per_m2": -3.01, "asymmetry": 0.32, "Vzz_axis": "at 55° to its shortest bond (to O)", "isotope": "93Nb", "quadrupole_coupling_size_MHz": 23.3, "highest_NQR_line_MHz": 3.85}, "Nb3": {"Vzz_1e21_V_per_m2": 2.91, "asymmetry": 0.57, "Vzz_axis": "at 61° to its shortest bond (to O)", "isotope": "93Nb", "quadrupole_coupling_size_MHz": 22.5, "highest_NQR_line_MHz": 3.65}, "Nb4": {"Vzz_1e21_V_per_m2": -4.42, "asymmetry": 0.71, "Vzz_axis": "at 19° to its shortest bond (to O)", "isotope": "93Nb", "quadrupole_coupling_size_MHz": 34.2, "highest_NQR_line_MHz": 5.47}, "Nb5": {"Vzz_1e21_V_per_m2": -6.49, "asymmetry": 0.96, "Vzz_axis": "at 12° to its shortest bond (to O)", "isotope": "93Nb", "quadrupole_coupling_size_MHz": 50.2, "highest_NQR_line_MHz": 7.72}, "Nb6": {"Vzz_1e21_V_per_m2": 3.49, "asymmetry": 0.9, "Vzz_axis": "at 68° to its shortest bond (to O)", "isotope": "93Nb", "quadrupole_coupling_size_MHz": 27.0, "highest_NQR_line_MHz": 4.19}, "Nb7": {"Vzz_1e21_V_per_m2": 3.47, "asymmetry": 0.5, "Vzz_axis": "at 66° to its shortest bond (to O)", "isotope": "93Nb", "quadrupole_coupling_size_MHz": 26.8, "highest_NQR_line_MHz": 4.38}, "Nb8": {"Vzz_1e21_V_per_m2": 1.74, "asymmetry": 0.9, "Vzz_axis": "at 37° to its shortest bond (to O)", "isotope": "93Nb", "quadrupole_coupling_size_MHz": 13.5, "highest_NQR_line_MHz": 2.09}, "O1": {"Vzz_1e21_V_per_m2": 2.63, "asymmetry": 0.65, "isotope": "17O", "quadrupole_coupling_size_MHz": 1.63, "highest_NQR_line_MHz": 0.457}, "O2": {"Vzz_1e21_V_per_m2": 2.54, "asymmetry": 0.94, "isotope": "17O", "quadrupole_coupling_size_MHz": 1.57, "highest_NQR_line_MHz": 0.42}, "O3": {"Vzz_1e21_V_per_m2": 1.89, "asymmetry": 0.52, "isotope": "17O", "quadrupole_coupling_size_MHz": 1.17, "highest_NQR_line_MHz": 0.336}, "O4": {"Vzz_1e21_V_per_m2": 1.6, "asymmetry": 0.44, "isotope": "17O", "quadrupole_coupling_size_MHz": 0.989, "highest_NQR_line_MHz": 0.286}, "O5": {"Vzz_1e21_V_per_m2": 1.64, "asymmetry": 0.36, "isotope": "17O", "quadrupole_coupling_size_MHz": 1.02, "highest_NQR_line_MHz": 0.297}, "O6": {"Vzz_1e21_V_per_m2": 1.71, "asymmetry": 0.69, "isotope": "17O", "quadrupole_coupling_size_MHz": 1.06, "highest_NQR_line_MHz": 0.295}, "O7": {"Vzz_1e21_V_per_m2": 2.05, "asymmetry": 0.34, "isotope": "17O", "quadrupole_coupling_size_MHz": 1.27, "highest_NQR_line_MHz": 0.372}, "O8": {"Vzz_1e21_V_per_m2": 18.9, "asymmetry": 0.44, "isotope": "17O", "quadrupole_coupling_size_MHz": 11.7, "highest_NQR_line_MHz": 3.39}, "O9": {"Vzz_1e21_V_per_m2": 1.96, "asymmetry": 0.59, "isotope": "17O", "quadrupole_coupling_size_MHz": 1.21, "highest_NQR_line_MHz": 0.343}, "O10": {"Vzz_1e21_V_per_m2": 2.25, "asymmetry": 0.71, "isotope": "17O", "quadrupole_coupling_size_MHz": 1.39, "highest_NQR_line_MHz": 0.386}, "O11": {"Vzz_1e21_V_per_m2": 2.02, "asymmetry": 0.63, "isotope": "17O", "quadrupole_coupling_size_MHz": 1.25, "highest_NQR_line_MHz": 0.352}, "O12": {"Vzz_1e21_V_per_m2": 4.25, "asymmetry": 0.71, "isotope": "17O", "quadrupole_coupling_size_MHz": 2.63, "highest_NQR_line_MHz": 0.73}, "O13": {"Vzz_1e21_V_per_m2": -2.61, "asymmetry": 0.79, "isotope": "17O", "quadrupole_coupling_size_MHz": 1.62, "highest_NQR_line_MHz": 0.442}, "O14": {"Vzz_1e21_V_per_m2": -2.32, "asymmetry": 0.53, "isotope": "17O", "quadrupole_coupling_size_MHz": 1.43, "highest_NQR_line_MHz": 0.41}, "O15": {"Vzz_1e21_V_per_m2": -1.94, "asymmetry": 0.85, "isotope": "17O", "quadrupole_coupling_size_MHz": 1.2, "highest_NQR_line_MHz": 0.325}, "O16": {"Vzz_1e21_V_per_m2": -1.95, "asymmetry": 0.98, "isotope": "17O", "quadrupole_coupling_size_MHz": 1.21, "highest_NQR_line_MHz": 0.321}, "O17": {"Vzz_1e21_V_per_m2": 2.22, "asymmetry": 0.83, "isotope": "17O", "quadrupole_coupling_size_MHz": 1.37, "highest_NQR_line_MHz": 0.374}, "O18": {"Vzz_1e21_V_per_m2": 2.46, "asymmetry": 0.98, "isotope": "17O", "quadrupole_coupling_size_MHz": 1.52, "highest_NQR_line_MHz": 0.404}, "O19": {"Vzz_1e21_V_per_m2": -2.15, "asymmetry": 0.9, "isotope": "17O", "quadrupole_coupling_size_MHz": 1.33, "highest_NQR_line_MHz": 0.357}, "O20": {"Vzz_1e21_V_per_m2": -1.84, "asymmetry": 0.42, "isotope": "17O", "quadrupole_coupling_size_MHz": 1.14, "highest_NQR_line_MHz": 0.33}, "O21": {"Vzz_1e21_V_per_m2": -2.37, "asymmetry": 0.2, "isotope": "17O", "quadrupole_coupling_size_MHz": 1.47, "highest_NQR_line_MHz": 0.437}, "O22": {"Vzz_1e21_V_per_m2": -1.82, "asymmetry": 0.86, "isotope": "17O", "quadrupole_coupling_size_MHz": 1.12, "highest_NQR_line_MHz": 0.304}, "O23": {"Vzz_1e21_V_per_m2": 2.28, "asymmetry": 0.81, "isotope": "17O", "quadrupole_coupling_size_MHz": 1.41, "highest_NQR_line_MHz": 0.385}, "O24": {"Vzz_1e21_V_per_m2": -2.36, "asymmetry": 0.41, "isotope": "17O", "quadrupole_coupling_size_MHz": 1.46, "highest_NQR_line_MHz": 0.426}}}, "structure": {"cell": {"a": 5.183, "b": 8.87, "c": 9.72, "alpha": 107.27, "beta": 89.76, "gamma": 90.25}, "sites": [["Li", "1a", 0, 0, 0], ["Li", "1a", -0.0021, 0.2442, 0.7567], ["Li", "1a", 0.4735, 0.7455, 0.7362], ["Li", "1a", 0.4922, 0.9893, 0.4986], ["Li", "1a", 0.4891, 0.2464, 0.245], ["Li", "1a", 0.9939, 0.7473, 0.2522], ["Li", "1a", 0.9964, 0.4981, 0.49], ["Nb", "1a", 0.495, 0.106, 0.8264], ["Nb", "1a", 0.4798, 0.3493, 0.5738], ["Nb", "1a", 0.4939, 0.6035, 0.3222], ["Nb", "1a", 0.4948, 0.8585, 0.0823], ["Nb", "1a", 0.9579, 0.6057, 0.8154], ["Nb", "1a", 0.9926, 0.1098, 0.3259], ["Nb", "1a", 0.988, 0.8565, 0.5731], ["Nb", "1a", 0.9908, 0.3619, 0.0795], ["O", "1a", 0.1114, 0.7092, 0.6653], ["O", "1a", 0.1197, 0.2137, 0.1725], ["O", "1a", 0.1768, 0.9093, 0.1754], ["O", "1a", 0.1741, 0.4081, 0.6724], ["O", "1a", 0.1781, 0.5379, 0.1805], ["O", "1a", 0.1859, 0.032, 0.6698], ["O", "1a", 0.2836, 0.2675, 0.9221], ["O", "1a", 0.3119, 0.6811, 0.9094], ["O", "1a", 0.2986, 0.7824, 0.4217], ["O", "1a", 0.3161, 0.1592, 0.4238], ["O", "1a", 0.3712, 0.4624, 0.4226], ["O", "1a", 0.3654, 0.9529, 0.9194], ["O", "1a", 0.6175, 0.2144, 0.6744], ["O", "1a", 0.6215, 0.718, 0.1745], ["O", "1a", 0.67, 0.9064, 0.6691], ["O", "1a", 0.6774, 0.4064, 0.1778], ["O", "1a", 0.6795, 0.5371, 0.6735], ["O", "1a", 0.6878, 0.0397, 0.1752], ["O", "1a", 0.8057, 0.7894, 0.9265], ["O", "1a", 0.8058, 0.2869, 0.4268], ["O", "1a", 0.8042, 0.1597, 0.9252], ["O", "1a", 0.8092, 0.6597, 0.4202], ["O", "1a", 0.868, 0.9646, 0.4202], ["O", "1a", 0.9029, 0.4663, 0.9209]], "relaxed_in": "r²SCAN", "starting_structure": "a calculated one from the Materials Project"}, "ground_state": {"method": "r²SCAN", "program": "dft", "energy_above_hull_meV_per_atom": 42, "magnetic_order": "ferromagnetic", "kind_of_order_is_decided_in_this_method": false}, "notes_on_the_results": {"notes": ["By Löwdin's projections, Nb1's d orbitals hold 3.06 electrons, and dxy + dx²−y² − (dxz + dyz)/2 − dz² is −0.09, with z along the axis of Vzz; Nb4's d orbitals hold 3.04 electrons, and dxy + dx²−y² − (dxz + dyz)/2 − dz² is −0.03, with z along the axis of Vzz; Nb5's d orbitals hold 3.04 electrons, and dxy + dx²−y² − (dxz + dyz)/2 − dz² is −0.07, with z along the axis of Vzz. These counts move charge from anions to cations, so they compare only between sites with like neighbours, and to about 0.03 electron. A positive imbalance makes Vzz more positive, but uneven p orbitals, which aren't counted, often outweigh it.", "Where the asymmetry is near 1, Vzz's sign and axis say little.", "The remaining notes are on the crystal's structure and ground state.", "The crystal's relaxation moved far from the starting structure.", "The magnetic order is undecided, since the lowest states are too close to rank with confidence."]}, "run_times": {"this_property": ["r²SCAN single point with electric field gradients (39 atoms, 96 k-points, spin-polarised): 2.2 min on 16 vCPUs (AMD EPYC).", "r²SCAN single point (39 atoms, 96 k-points, spin-polarised): 2.8 min on 16 vCPUs (AMD EPYC).", "Together these used 79 vCPU-minutes."]}}